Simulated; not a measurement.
{"step": "CH3C(CH2)CH3* → CH3C(CH2)CH2* + H*", "face": "θ-CuAl₂(101)", "about": "Part of a network of reactions for the thermal atomic layer deposition of CuAl2 on itself. The slab was cut from the crystal at rev-vdW-DF2's lattice (a = 6.044, c = 4.870 Å), and is 6.3 Å thick, with its lowest 42% of atoms held and Al and Cu outermost. In rev-vdW-DF2 its surface energy is 20% above that of the lowest face that was tried, (001), at chemical potentials midway between those of the film's equilibria with its two neighbouring solids. In rev-vdW-DF2's tests of this slab with Cl, CO and an adatom, a finer k-mesh than the energies' moved an energy of adsorption by up to 0.03 eV (2.5%), a wider cell (where the site was the same) by 0.01 eV (1.1%), and more held layers by 0.11 eV (10.4%), where the percentages are of those energies' mean size. By rev-vdW-DF2's static energies this ending would take up more Al even at the film's Al-poor limit, so a lone fragment here binds to a face that would probably be partly covered. The film is taken to be this form of the crystal, though it may grow in another, or be amorphous.", "method": "Plane-wave PAW DFT in our DFT code. rev-vdW-DF2 made the structures and vibrations, from starts that learned potentials proposed, and r²SCAN+rVV10, optB88-vdW and RPBE are single points on those structures. optB88-vdW is close kin to rev-vdW-DF2, so their agreement shows little, and RPBE has no dispersion, so it binds large fragments too weakly. A star marks what is adsorbed. Each fragment is alone in its cell on a clean face, where a film that grows is crowded and rough. Energies are electronic, with no zero-point energy unless they say so. The slab is Al48Cu24, with its lowest 30 atoms held, in a cell of 1.41 nm² by 22.5 Å, with a dipole correction. Its k-mesh is 2×2 shifted for structures and 3×3 shifted for energies, which are extrapolated from a Gaussian smearing of 0.2 eV. Each energy had a search for lower electronic states. rev-vdW-DF2's also tested for a magnet, and the other methods have spin only where it found one. Wavenumbers are with the slab held still, so by the reduced mass the stretch of a bond to one of its atoms is too low, by up to about half where that atom is much the lighter. Reactants and products are each at their lowest found, and apart, from runs that aren't among those timed here. Free molecules and solids were relaxed in rev-vdW-DF2 too, in cells and meshes of their own, and each method has one cutoff for them and the slab. Atoms count as bonded within 1.22 times the sum of their covalent radii plus 0.1 Å, and hollows of different stacking aren't told apart.", "search": "The learned potential PET-MAD began 18 scans and 40 guesses with the bonds half made, and refined the lowest, which it also tried at 24 other places. Another learned potential climbed from 32 copies of the lowest tops. DFT tried 3 of the lowest paths, and a lower one may exist. Moves between sites and conformers are taken to be faster than the step. One calculator jumped between all these structures, which is the likely cause of any warning on its trajectory's energy.", "known_errors": ["Against 15 barriers of small molecules on Ru, Rh, Ir and NiAl, derived from measurements (three are those of functionals that match molecular beams, one of them RPBE), the mean absolute error was 0.41 eV (46% of the mean size) in rev-vdW-DF2, 0.50 (55%) in r²SCAN+rVV10, 0.35 (39%) in optB88-vdW and 0.16 (18%) in RPBE. On average rev-vdW-DF2 put the 7 from the gas 0.56 eV (77%) too low, the 5 splittings on the surface 0.29 eV (31%) too low and the 3 recombinations 0.28 eV (22%) too high. In rev-vdW-DF2, 29 differences between them of over 0.2 eV (0.87 on average) were 58% off, and 86% had the right sign. So rev-vdW-DF2 missed our pass mark (0.2 eV and 25%, with differences under 50% off and 85% right in sign). RPBE met it. Trends between faces are barely tested. No measured case had a halogen, a precursor or a large ligand, or was on Mo or a silicide.", "A random 162 steps were searched again on PET-MAD alone, about three times as hard and from another seed. In rev-vdW-DF2 its top was over 0.1 eV lower (about 14% of a typical barrier) in 24, and that much higher in 11. Only 10 of the lower ones were converged saddles that lead to the products, and those were at most 0.5 eV lower.", "As a test of the program alone, VASP made r²SCAN+rVV10 single points on the same structures for 1099 steps of smaller fragments without spin. Its barriers differed from our DFT code's by a mean 0.004 eV (0.6% of their mean size), and by at most 0.03."], "outcome": "The top is a saddle that was converged on DFT's forces, with a negative curvature along its mode. DFT relaxations from its two sides gave the structures before and after it. Those could stop at 0.05 eV/Å, so either may be a shelf and no true minimum.", "top_above_the_reactants_eV": {"rev-vdW-DF2": 0.62, "r²SCAN+rVV10": 0.56, "optB88-vdW": 0.66, "RPBE": 0.78, "range": "0.22 eV, 34% of their mean size (0.10 eV without RPBE)"}, "top_above_the_free_molecule_eV": {"rev-vdW-DF2": 0.16, "r²SCAN+rVV10": -0.01, "optB88-vdW": 0.14, "RPBE": 0.93, "range": "0.94 eV, 303% of their mean size (0.17 eV without RPBE)", "signs": "too near zero to tell"}, "reaction_energy_eV": {"rev-vdW-DF2": -0.01, "r²SCAN+rVV10": -0.18, "optB88-vdW": 0.02, "RPBE": 0.27, "range": "0.45 eV, 375% of their mean size (0.20 eV without RPBE)", "signs": "differ, but only by RPBE's"}, "rates": {"about": "By transition-state theory, at kT/h over the highest in free energy of the top and the two sides, with no tunnelling, diffusion or count of equivalent paths. Where two fragments meet, a constant is per site, and is to be multiplied by both coverages. The adsorbate's atoms vibrate harmonically on a rigid slab, with imaginary modes and those under 50 cm⁻¹ raised to that, which understates the entropy of what is loosely bound.", "°C": [200, 300, 400], "forward": {"rev-vdW-DF2_zero_point_change_to_the_top_eV": -0.18, "rev-vdW-DF2_prefactor_over_the_top_at_300_°C_per_s": "7.4e+11", "log10_rate_constant_per_s": {"rev-vdW-DF2": [7.1, 8.0, 8.6], "r²SCAN+rVV10": [7.8, 8.5, 9.1], "optB88-vdW": [6.8, 7.7, 8.3], "RPBE": [5.5, 6.7, 7.5], "range": [2.3, 1.8, 1.6], "range_without_RPBE": [1.0, 0.8, 0.8]}}, "backward": {"rev-vdW-DF2_zero_point_change_to_the_top_eV": -0.06, "rev-vdW-DF2_prefactor_over_the_top_at_300_°C_per_s": "2.7e+13", "log10_rate_constant_per_s": {"rev-vdW-DF2": [7.3, 8.4, 9.2], "r²SCAN+rVV10": [6.1, 7.4, 8.4], "optB88-vdW": [7.2, 8.4, 9.2], "RPBE": [8.7, 9.6, 10.2], "range": [2.6, 2.2, 1.8], "range_without_RPBE": [1.2, 1.0, 0.8]}}, "from_the_gas": {"about": "Of an ideal gas that is trapped at every collision, and then either leaves or takes this step, on 15 sites a nm².", "collisions_per_site_and_s_at_10_Pa": [11000.0, 9800.0, 9000.0], "log10_chance_per_collision": {"rev-vdW-DF2": [-4.1, -4.0, -3.8], "r²SCAN+rVV10": [-2.4, -2.5, -2.6], "optB88-vdW": [-3.9, -3.8, -3.7], "RPBE": [-12.4, -10.8, -9.6], "range": [10.0, 8.3, 7.0], "range_without_RPBE": [1.7, 1.5, 1.2]}}}, "in_rev-vdW-DF2": {"apart": {"CH3C(CH2)CH3*": "C to 1 Al", "CH3C(CH2)CH2*": "C to 1 Al; C to 1 Cu", "H*": "H to 1 Al and 1 Cu"}, "along_the_path": {"before": {"eV_against_the_top_on_the_structures_mesh": -0.64, "parting_C9–H12_Å": 1.12, "bonded": "C to 1 Al"}, "top": {"eV_against_the_top_on_the_structures_mesh": 0.0, "parting_C9–H12_Å": 1.81, "bonded": "C to 1 Al; H to 1 Cu"}, "after": {"eV_against_the_top_on_the_structures_mesh": -0.42, "parting_C9–H12_Å": 3.2, "bonded": "C to 1 Al; H to 1 Al and 1 Cu"}}, "at_the_top": {"bonds_to_the_slab_Å": {"C1–Al(s)": [2.08], "H12–Cu(s)": [1.61]}, "own_bonds_Å": {"C1–C4": 1.46, "C4–C5": 1.5, "C4–C9": 1.37}, "bader_charge_e": -0.61, "bader_charges_e": {"C1": -0.56, "C4": 0.01, "C5": 0.02, "C9": -0.07}, "work_function_eV": {"clean": 4.6, "with_it": 4.31}, "d_band_centre_of_the_bonded_atoms_when_clean_eV": -3.3, "largest_move_of_a_slab_atom_Å": 0.13, "wavenumbers_cm-1": "348i 48 58 75 117 142 258 370 394 426 462 582 675 723 799 841 941 967 994 1011 1064 1181 1289 1351 1380 1406 1415 1443 1562 2855 2946 2970 3014 3030 3038 3125", "structure_Å": "C1 0.00 0.00 2.00; H2 0.27 -1.04 2.22; H3 0.90 0.64 2.01; C4 -1.11 0.51 2.79; C5 -2.19 -0.45 3.16; H6 -2.71 -0.82 2.25; H7 -2.95 0.01 3.81; H8 -1.78 -1.34 3.66; C9 -1.32 1.86 2.92; H10 -2.17 2.24 3.49; H11 -0.52 2.58 2.70; H12 -2.00 2.11 1.27; Al(s) -0.53 0.08 -0.01; Cu(s) -2.19 1.88 -0.31"}}, "notes": ["In RPBE the reactant lies above the free molecule at this structure, so that method's rates here mean little.", "No barrier was sought between the gas and its adsorbed state."], "doubts": ["Some of these results are doubtful; see the notes after them."], "notes_on_the_results": {"doubts": ["CH3C(CH2)CH2* moves an atom of the slab by 0.81 Å, so it doesn't simply lie on the face as that was cut."]}, "run_times": ["a search for a fragment's poses with the learned potential PET-MAD (84 atoms): 384 s on 16 vCPUs (AMD EPYC).", "a search for a step's saddles with the learned potential PET-MAD (84 atoms): 1,520 s on 16 vCPUs (AMD EPYC).", "rev-vdW-DF2 search for a saddle and its ends in our DFT code, with the learned potential PET-MAD choosing the steps (84 atoms): 865 s on 16 vCPUs (AMD EPYC).", "rev-vdW-DF2 relaxation of a slab in our DFT code (72 atoms): 53 s on 16 vCPUs (Intel Xeon).", "rev-vdW-DF2 single point on a slab in our DFT code, with a search for lower electronic states, 3 runs (72 to 84 atoms): 18 to 298 s each on 16 vCPUs (AMD EPYC, Intel Xeon).", "r²SCAN+rVV10 single point on a slab in our DFT code, with a search for lower electronic states, 2 runs (72 to 84 atoms): 152 to 159 s each on 16 vCPUs (Intel Xeon).", "optB88-vdW single point on a slab in our DFT code, with a search for lower electronic states, 2 runs (72 to 84 atoms): 28 to 80 s each on 16 vCPUs (AMD EPYC, Intel Xeon).", "RPBE single point on a slab in our DFT code, with a search for lower electronic states, 2 runs (72 to 84 atoms): 21 to 30 s each on 16 vCPUs (AMD EPYC).", "searches for saddles and their ends with a learned potential, and not DFT (84 atoms): 18 s on one shared H100.", "rev-vdW-DF2 force constants of an adsorbate by finite differences in our DFT code, 2 runs (84 atoms): 345 to 1,208 s each on 16 vCPUs (AMD EPYC, Intel Xeon)."]}